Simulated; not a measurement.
{"formula": "C16H30Al2N2O2", "space_group": "P-1", "property": "electric field gradients and quadrupole couplings", "method": {"name": "r²SCAN+rVV10", "program": "dft", "known_error": "In our tests on 74 crystals, 83 quadrupole couplings of various elements lay typically 10% from the measured ones, and within 25% four times in five, though small ones can be far off."}, "notes": ["The gradients are for atoms at rest. Vzz is the tensor's principal value of largest size. A coupling is the size of eQVzz/h, for the isotope's tabulated quadrupole moment Q (Stone, IAEA, INDC(NDS)-0833, 2021). A site's number counts its element's sites in the structure's order.", "Our tests had no ²H, and no ¹⁴N in a molecule. Where water or a CH₃, NH₃ or NH₄ group turns, a measured coupling is an average, and can be far smaller.", "The remaining notes are on the crystal's structure and ground state.", "In a crystal of molecules, the gap in r²SCAN+rVV10 was typically 35 to 45% narrower than by G₀W₀ in our tests."], "caution": "Some of these results are doubtful; see the notes after them.", "values": {"sites": {"N": {"Vzz_1e21_V_per_m2": 5.33, "asymmetry": 0.39, "isotope": "14N", "quadrupole_coupling_size_MHz": 2.63, "highest_NQR_line_MHz": 2.23}, "H1": {"Vzz_1e21_V_per_m2": 2.74, "asymmetry": 0.03, "isotope": "2H", "quadrupole_coupling_size_MHz": 0.189, "highest_NQR_line_MHz": 0.143}, "H2": {"Vzz_1e21_V_per_m2": 2.93, "asymmetry": 0.06, "isotope": "2H", "quadrupole_coupling_size_MHz": 0.202, "highest_NQR_line_MHz": 0.155}, "H3": {"Vzz_1e21_V_per_m2": 2.68, "asymmetry": 0.05, "isotope": "2H", "quadrupole_coupling_size_MHz": 0.185, "highest_NQR_line_MHz": 0.141}, "H4": {"Vzz_1e21_V_per_m2": 2.88, "asymmetry": 0.05, "isotope": "2H", "quadrupole_coupling_size_MHz": 0.199, "highest_NQR_line_MHz": 0.152}, "H5": {"Vzz_1e21_V_per_m2": 2.9, "asymmetry": 0.06, "isotope": "2H", "quadrupole_coupling_size_MHz": 0.2, "highest_NQR_line_MHz": 0.154}, "H6": {"Vzz_1e21_V_per_m2": 2.78, "asymmetry": 0.02, "isotope": "2H", "quadrupole_coupling_size_MHz": 0.192, "highest_NQR_line_MHz": 0.145}, "H7": {"Vzz_1e21_V_per_m2": 2.67, "asymmetry": 0.07, "isotope": "2H", "quadrupole_coupling_size_MHz": 0.184, "highest_NQR_line_MHz": 0.141}, "H8": {"Vzz_1e21_V_per_m2": 2.82, "asymmetry": 0.04, "isotope": "2H", "quadrupole_coupling_size_MHz": 0.195, "highest_NQR_line_MHz": 0.148}, "H9": {"Vzz_1e21_V_per_m2": 2.83, "asymmetry": 0.03, "isotope": "2H", "quadrupole_coupling_size_MHz": 0.195, "highest_NQR_line_MHz": 0.148}, "H10": {"Vzz_1e21_V_per_m2": 2.9, "asymmetry": 0.04, "isotope": "2H", "quadrupole_coupling_size_MHz": 0.201, "highest_NQR_line_MHz": 0.153}, "H11": {"Vzz_1e21_V_per_m2": 2.84, "asymmetry": 0.04, "isotope": "2H", "quadrupole_coupling_size_MHz": 0.196, "highest_NQR_line_MHz": 0.149}, "H12": {"Vzz_1e21_V_per_m2": 2.72, "asymmetry": 0.04, "isotope": "2H", "quadrupole_coupling_size_MHz": 0.188, "highest_NQR_line_MHz": 0.143}, "H13": {"Vzz_1e21_V_per_m2": 2.9, "asymmetry": 0.07, "isotope": "2H", "quadrupole_coupling_size_MHz": 0.2, "highest_NQR_line_MHz": 0.154}, "H14": {"Vzz_1e21_V_per_m2": 2.87, "asymmetry": 0.07, "isotope": "2H", "quadrupole_coupling_size_MHz": 0.198, "highest_NQR_line_MHz": 0.152}, "H15": {"Vzz_1e21_V_per_m2": 2.91, "asymmetry": 0.14, "isotope": "2H", "quadrupole_coupling_size_MHz": 0.201, "highest_NQR_line_MHz": 0.158}, "Al": {"Vzz_1e21_V_per_m2": 5.22, "asymmetry": 0.83, "Vzz_axis": "at 40° to its shortest bond (to O)", "isotope": "27Al", "quadrupole_coupling_size_MHz": 18.5, "highest_NQR_line_MHz": 5.03}, "C1": {"Vzz_1e21_V_per_m2": 2.42, "asymmetry": 0.52}, "C2": {"Vzz_1e21_V_per_m2": -2.11, "asymmetry": 0.08}, "C3": {"Vzz_1e21_V_per_m2": 0.8, "asymmetry": 0.64}, "C4": {"Vzz_1e21_V_per_m2": 4.13, "asymmetry": 0.43}, "C5": {"Vzz_1e21_V_per_m2": -2.12, "asymmetry": 0.1}, "C6": {"Vzz_1e21_V_per_m2": 0.67, "asymmetry": 0.16}, "C7": {"Vzz_1e21_V_per_m2": -0.38, "asymmetry": 0.18}, "C8": {"Vzz_1e21_V_per_m2": 3.9, "asymmetry": 0.99}, "O": {"Vzz_1e21_V_per_m2": 12.4, "asymmetry": 0.84, "isotope": "17O", "quadrupole_coupling_size_MHz": 7.7, "highest_NQR_line_MHz": 2.09}}}, "structure": {"cell": {"a": 5.637, "b": 8.348, "c": 10.632, "alpha": 67.82, "beta": 80.47, "gamma": 72.55}, "sites": [["N", "2i", 0.128, 0.4364, 0.1698], ["H", "2i", -0.0118, 0.1151, 0.2451], ["H", "2i", 0.09, 0.1664, 0.6599], ["H", "2i", 0.1631, 0.6163, 0.9], ["H", "2i", 0.1682, 0.3725, 0.6007], ["H", "2i", 0.1693, 0.9065, 0.9766], ["H", "2i", 0.1344, 0.6828, 0.5829], ["H", "2i", 0.1947, 0.392, 0.9235], ["H", "2i", 0.1838, 0.1438, 0.0961], ["H", "2i", 0.2176, 0.8907, 0.5075], ["H", "2i", 0.281, 0.2059, 0.754], ["H", "2i", 0.3053, -0.0082, 0.2526], ["H", "2i", 0.3652, 0.7068, 0.4501], ["H", "2i", 0.4219, 0.7233, 0.974], ["H", "2i", 0.4327, 0.8576, 0.0651], ["H", "2i", 0.4817, 0.9292, 0.6349], ["Al", "2i", 0.1786, 0.6327, 0.206], ["C", "2i", 0.0591, 0.5154, 0.9272], ["C", "2i", 0.1177, 0.269, 0.6925], ["C", "2i", 0.1782, 0.121, 0.2043], ["C", "2i", 0.2447, 0.2667, 0.2296], ["C", "2i", 0.3096, 0.7959, 0.0396], ["C", "2i", 0.2878, 0.7456, 0.5389], ["C", "2i", 0.4318, 0.2128, 0.3225], ["C", "2i", 0.485, 0.6739, 0.6384], ["O", "2i", 0.4305, 0.4989, 0.3171]], "relaxed_in": "r²SCAN+rVV10", "starting_structure": "a measured one from the Crystallography Open Database"}, "ground_state": {"method": "r²SCAN+rVV10", "program": "dft", "energy_above_hull_meV_per_atom": 193, "magnetic_order": "none"}, "notes_on_the_results": {"notes": ["By Löwdin's projections, Al's p orbital along the axis of Vzz holds 0.29 electrons, and the two across it 0.46 each on average. These counts move charge from anions to cations, so they compare only between sites with like neighbours, and to about 0.03 electron. In our tests an imbalance of under 0.2 electron followed the gradient poorly.", "Where the asymmetry is near 1, Vzz's sign and axis say little.", "The remaining notes are on the crystal's structure and ground state.", "Its volume ends 7% smaller than in the measured structure from which it began. The calculation leaves out thermal and zero-point expansion."]}, "run_times": {"this_property": ["r²SCAN+rVV10 single point with electric field gradients (52 atoms, 112 k-points): 17 s on 16 vCPUs (AMD EPYC).", "r²SCAN+rVV10 single point (52 atoms, 112 k-points): 26 s on 16 vCPUs (AMD EPYC).", "Together these used 11 vCPU-minutes."]}}